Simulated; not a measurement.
{"formula": "CsHf2Br9", "space_group": "P2/c", "property": "infrared spectrum", "method": {"name": "r²SCAN+rVV10, from the harmonic vibrations at Γ and the Born charges, with the response to a field in r²SCAN", "program": "dft", "known_error": "In our tests of r²SCAN on 200 measured infrared and Raman lines of 41 crystals, half of the frequencies were within 1.6% and nine in ten within 7%, soft ones worst, but no intensity was compared with a measurement."}, "notes": ["By symmetry, the optical modes are 17Ag + 19Bg, seen in Raman spectra alone; and 16Au + 17Bu, seen in infrared spectra alone.", "Only a few kinds of bond are examined in naming a mode's motion, so it may also stretch others.", "The lines are at their harmonic, transverse frequencies. Stability away from Γ wasn't calculated. Intensities are areas, averaged over directions and for a mole of the formula as it's written. A relative one has the largest as 100, and is null where symmetry forbids the line. Brackets give the direction of the field that is absorbed. Only the main shares of the kinetic energy are given.", "The values leave out spin–orbit coupling.", "The remaining notes are on the crystal's structure and ground state.", "The gap of a halide in r²SCAN+rVV10 is typically 25 to 35% too narrow, by our tests."], "caution": "Some of these results are doubtful; see the notes after them.", "values": {"infrared_active_lines": 33, "strongest_line_cm-1": 221, "its_intensity_km_per_mol": 266, "total_intensity_km_per_mol": 1118, "highest_polar_longitudinal_frequency_cm-1": 251, "lines": [{"frequency_cm-1": 29, "symmetry": "Ag", "relative_intensity": null, "raman_active": true, "kinetic_energy": "Br 52%, Hf 32%, Cs 16%", "motion": "shifts Hf₂Br₉ groups"}, {"frequency_cm-1": 29, "symmetry": "Bu (⊥ b)", "relative_intensity": 1, "raman_active": false, "kinetic_energy": "Br 68%, Hf 24%", "motion": "turns Hf₂Br₉ groups"}, {"frequency_cm-1": 30, "symmetry": "Bg", "relative_intensity": null, "raman_active": true, "kinetic_energy": "Br 41%, Cs 36%, Hf 23%"}, {"frequency_cm-1": 32, "symmetry": "Bg", "relative_intensity": null, "raman_active": true, "kinetic_energy": "Br 50%, Hf 32%, Cs 19%", "motion": "shifts Hf₂Br₉ groups"}, {"frequency_cm-1": 33, "symmetry": "Au (∥ b)", "relative_intensity": 0, "raman_active": false, "kinetic_energy": "Br 67%, Cs 18%", "motion": "turns Hf₂Br₉ groups"}, {"frequency_cm-1": 35, "symmetry": "Bg", "relative_intensity": null, "raman_active": true, "kinetic_energy": "Br 57%, Hf 34%", "motion": "turns Hf₂Br₉ groups"}, {"frequency_cm-1": 37, "symmetry": "Bu (⊥ b)", "relative_intensity": 0, "raman_active": false, "kinetic_energy": "Br 89%", "motion": "turns Hf₂Br₉ groups"}, {"frequency_cm-1": 39, "symmetry": "Ag", "relative_intensity": null, "raman_active": true, "kinetic_energy": "Cs 57%, Br 35%"}, {"frequency_cm-1": 41, "symmetry": "Ag", "relative_intensity": null, "raman_active": true, "kinetic_energy": "Br 64%, Hf 33%", "motion": "turns Hf₂Br₉ groups"}, {"frequency_cm-1": 44, "symmetry": "Au (∥ b)", "relative_intensity": 1, "raman_active": false, "kinetic_energy": "Cs 44%, Br 42%"}, {"frequency_cm-1": 48, "symmetry": "Bu (⊥ b)", "relative_intensity": 8, "raman_active": false, "kinetic_energy": "Cs 73%, Br 23%"}, {"frequency_cm-1": 48, "symmetry": "Bg", "relative_intensity": null, "raman_active": true, "kinetic_energy": "Br 56%, Cs 36%"}, {"frequency_cm-1": 49, "symmetry": "Bu (⊥ b)", "relative_intensity": 6, "raman_active": false, "kinetic_energy": "Cs 74%, Br 21%"}, {"frequency_cm-1": 50, "symmetry": "Bg", "relative_intensity": null, "raman_active": true, "kinetic_energy": "Br 79%"}, {"frequency_cm-1": 51, "symmetry": "Bg", "relative_intensity": null, "raman_active": true, "kinetic_energy": "Cs 47%, Br 45%"}, {"frequency_cm-1": 56, "symmetry": "Ag", "relative_intensity": null, "raman_active": true, "kinetic_energy": "Br 94%", "motion": "bends Hf₂Br₉ groups"}, {"frequency_cm-1": 57, "symmetry": "Bg", "relative_intensity": null, "raman_active": true, "kinetic_energy": "Br 75%, Cs 21%", "motion": "bends Hf₂Br₉ groups"}, {"frequency_cm-1": 57, "symmetry": "Au (∥ b)", "relative_intensity": 0, "raman_active": false, "kinetic_energy": "Br 83%", "motion": "bends Hf₂Br₉ groups"}, {"frequency_cm-1": 58, "symmetry": "Au (∥ b)", "relative_intensity": 0, "raman_active": false, "kinetic_energy": "Br 88%", "motion": "bends Hf₂Br₉ groups"}, {"frequency_cm-1": 61, "symmetry": "Ag", "relative_intensity": null, "raman_active": true, "kinetic_energy": "Br 87%", "motion": "bends Hf₂Br₉ groups"}, {"frequency_cm-1": 63, "symmetry": "Bg", "relative_intensity": null, "raman_active": true, "kinetic_energy": "Br 89%", "motion": "bends Hf₂Br₉ groups"}, {"frequency_cm-1": 63, "symmetry": "Au (∥ b)", "relative_intensity": 0, "raman_active": false, "kinetic_energy": "Br 72%, Hf 24%", "motion": "bends Hf₂Br₉ groups"}, {"frequency_cm-1": 63, "symmetry": "Bu (⊥ b)", "relative_intensity": 2, "raman_active": false, "kinetic_energy": "Br 88%", "motion": "bends Hf₂Br₉ groups"}, {"frequency_cm-1": 64, "symmetry": "Bu (⊥ b)", "relative_intensity": 0, "raman_active": false, "kinetic_energy": "Br 76%, Hf 23%", "motion": "bends Hf₂Br₉ groups"}, {"frequency_cm-1": 69, "symmetry": "Bu (⊥ b)", "relative_intensity": 0, "raman_active": false, "kinetic_energy": "Br 96%", "motion": "bends Hf₂Br₉ groups"}, {"frequency_cm-1": 69, "symmetry": "Bg", "relative_intensity": null, "raman_active": true, "kinetic_energy": "Br 69%, Hf 26%", "motion": "bends Hf₂Br₉ groups"}, {"frequency_cm-1": 70, "symmetry": "Ag", "relative_intensity": null, "raman_active": true, "kinetic_energy": "Br 66%, Hf 24%", "motion": "bends Hf₂Br₉ groups"}, {"frequency_cm-1": 75, "symmetry": "Au (∥ b)", "relative_intensity": 0, "raman_active": false, "kinetic_energy": "Br 83%, Hf 16%", "motion": "bends Hf₂Br₉ groups"}, {"frequency_cm-1": 81, "symmetry": "Ag", "relative_intensity": null, "raman_active": true, "kinetic_energy": "Br 84%, Hf 15%", "motion": "bends Hf₂Br₉ groups"}, {"frequency_cm-1": 82, "symmetry": "Bu (⊥ b)", "relative_intensity": 0, "raman_active": false, "kinetic_energy": "Br 85%", "motion": "bends Hf₂Br₉ groups"}, {"frequency_cm-1": 84, "symmetry": "Bg", "relative_intensity": null, "raman_active": true, "kinetic_energy": "Br 94%", "motion": "bends Hf₂Br₉ groups"}, {"frequency_cm-1": 85, "symmetry": "Au (∥ b)", "relative_intensity": 0, "raman_active": false, "kinetic_energy": "Br 88%", "motion": "bends Hf₂Br₉ groups"}, {"frequency_cm-1": 86, "symmetry": "Ag", "relative_intensity": null, "raman_active": true, "kinetic_energy": "Br 95%", "motion": "bends Hf₂Br₉ groups"}, {"frequency_cm-1": 87, "symmetry": "Bu (⊥ b)", "relative_intensity": 3, "raman_active": false, "kinetic_energy": "Br 89%", "motion": "bends Hf₂Br₉ groups"}, {"frequency_cm-1": 88, "symmetry": "Au (∥ b)", "relative_intensity": 4, "raman_active": false, "kinetic_energy": "Br 88%", "motion": "bends Hf₂Br₉ groups"}, {"frequency_cm-1": 88, "symmetry": "Bg", "relative_intensity": null, "raman_active": true, "kinetic_energy": "Br 93%", "motion": "bends Hf₂Br₉ groups"}, {"frequency_cm-1": 88, "symmetry": "Ag", "relative_intensity": null, "raman_active": true, "kinetic_energy": "Br 90%", "motion": "bends Hf₂Br₉ groups"}, {"frequency_cm-1": 95, "symmetry": "Bu (⊥ b)", "relative_intensity": 14, "raman_active": false, "kinetic_energy": "Br 77%, Hf 22%", "motion": "bends Hf₂Br₉ groups"}, {"frequency_cm-1": 100, "symmetry": "Bg", "relative_intensity": null, "raman_active": true, "kinetic_energy": "Br 86%", "motion": "bends Hf₂Br₉ groups"}, {"frequency_cm-1": 104, "symmetry": "Au (∥ b)", "relative_intensity": 5, "raman_active": false, "kinetic_energy": "Br 86%", "motion": "bends Hf₂Br₉ groups"}, {"frequency_cm-1": 104, "symmetry": "Bg", "relative_intensity": null, "raman_active": true, "kinetic_energy": "Br 88%", "motion": "bends Hf₂Br₉ groups"}, {"frequency_cm-1": 104, "symmetry": "Bu (⊥ b)", "relative_intensity": 4, "raman_active": false, "kinetic_energy": "Br 85%", "motion": "bends Hf₂Br₉ groups"}, {"frequency_cm-1": 104, "symmetry": "Ag", "relative_intensity": null, "raman_active": true, "kinetic_energy": "Br 86%", "motion": "bends Hf₂Br₉ groups"}, {"frequency_cm-1": 110, "symmetry": "Ag", "relative_intensity": null, "raman_active": true, "kinetic_energy": "Br 55%, Hf 45%", "motion": "bends Hf₂Br₉ groups"}, {"frequency_cm-1": 110, "symmetry": "Au (∥ b)", "relative_intensity": 0, "raman_active": false, "kinetic_energy": "Br 55%, Hf 45%", "motion": "bends Hf₂Br₉ groups"}, {"frequency_cm-1": 128, "symmetry": "Au (∥ b)", "relative_intensity": 0, "raman_active": false, "kinetic_energy": "Br 99%", "motion": "stretches Hf–Br antisymmetrically"}, {"frequency_cm-1": 130, "symmetry": "Bu (⊥ b)", "relative_intensity": 1, "raman_active": false, "kinetic_energy": "Br 99%", "motion": "stretches Hf–Br antisymmetrically"}, {"frequency_cm-1": 130, "symmetry": "Ag", "relative_intensity": null, "raman_active": true, "kinetic_energy": "Br 100%", "motion": "stretches Hf–Br antisymmetrically"}, {"frequency_cm-1": 130, "symmetry": "Bg", "relative_intensity": null, "raman_active": true, "kinetic_energy": "Br 99%", "motion": "stretches Hf–Br antisymmetrically"}, {"frequency_cm-1": 153, "symmetry": "Bu (⊥ b)", "relative_intensity": 30, "raman_active": false, "kinetic_energy": "Br 87%", "motion": "stretches Hf–Br"}, {"frequency_cm-1": 159, "symmetry": "Bg", "relative_intensity": null, "raman_active": true, "kinetic_energy": "Br 96%", "motion": "stretches Hf–Br"}, {"frequency_cm-1": 161, "symmetry": "Au (∥ b)", "relative_intensity": 7, "raman_active": false, "kinetic_energy": "Br 95%", "motion": "stretches Hf–Br"}, {"frequency_cm-1": 162, "symmetry": "Ag", "relative_intensity": null, "raman_active": true, "kinetic_energy": "Br 95%", "motion": "stretches Hf–Br"}, {"frequency_cm-1": 164, "symmetry": "Bu (⊥ b)", "relative_intensity": 59, "raman_active": false, "kinetic_energy": "Br 75%, Hf 24%", "motion": "stretches Hf–Br"}, {"frequency_cm-1": 167, "symmetry": "Bg", "relative_intensity": null, "raman_active": true, "kinetic_energy": "Br 69%, Hf 30%", "motion": "stretches Hf–Br"}, {"frequency_cm-1": 194, "symmetry": "Au (∥ b)", "relative_intensity": 0, "raman_active": false, "kinetic_energy": "Br 91%", "motion": "stretches Hf–Br symmetrically"}, {"frequency_cm-1": 194, "symmetry": "Ag", "relative_intensity": null, "raman_active": true, "kinetic_energy": "Br 91%", "motion": "stretches Hf–Br symmetrically"}, {"frequency_cm-1": 213, "symmetry": "Bu (⊥ b)", "relative_intensity": 25, "raman_active": false, "kinetic_energy": "Br 71%, Hf 29%", "motion": "stretches Hf–Br antisymmetrically"}, {"frequency_cm-1": 214, "symmetry": "Bg", "relative_intensity": null, "raman_active": true, "kinetic_energy": "Br 72%, Hf 28%", "motion": "stretches Hf–Br antisymmetrically"}, {"frequency_cm-1": 217, "symmetry": "Bu (⊥ b)", "relative_intensity": 59, "raman_active": false, "kinetic_energy": "Br 81%, Hf 19%", "motion": "stretches Hf–Br"}, {"frequency_cm-1": 219, "symmetry": "Ag", "relative_intensity": null, "raman_active": true, "kinetic_energy": "Br 68%, Hf 32%", "motion": "stretches Hf–Br antisymmetrically"}, {"frequency_cm-1": 221, "symmetry": "Au (∥ b)", "relative_intensity": 100, "raman_active": false, "kinetic_energy": "Br 63%, Hf 37%", "motion": "stretches Hf–Br antisymmetrically"}, {"frequency_cm-1": 223, "symmetry": "Bg", "relative_intensity": null, "raman_active": true, "kinetic_energy": "Br 81%, Hf 19%", "motion": "stretches Hf–Br"}, {"frequency_cm-1": 225, "symmetry": "Au (∥ b)", "relative_intensity": 1, "raman_active": false, "kinetic_energy": "Br 72%, Hf 28%", "motion": "stretches Hf–Br"}, {"frequency_cm-1": 229, "symmetry": "Ag", "relative_intensity": null, "raman_active": true, "kinetic_energy": "Br 64%, Hf 36%", "motion": "stretches Hf–Br"}, {"frequency_cm-1": 230, "symmetry": "Bu (⊥ b)", "relative_intensity": 84, "raman_active": false, "kinetic_energy": "Br 71%, Hf 29%", "motion": "stretches Hf–Br"}, {"frequency_cm-1": 238, "symmetry": "Ag", "relative_intensity": null, "raman_active": true, "kinetic_energy": "Br 72%, Hf 28%", "motion": "stretches Hf–Br symmetrically"}, {"frequency_cm-1": 241, "symmetry": "Bg", "relative_intensity": null, "raman_active": true, "kinetic_energy": "Br 62%, Hf 38%", "motion": "stretches Hf–Br"}, {"frequency_cm-1": 244, "symmetry": "Au (∥ b)", "relative_intensity": 2, "raman_active": false, "kinetic_energy": "Br 69%, Hf 31%", "motion": "stretches Hf–Br"}]}, "structure": {"cell": {"a": 9.946, "b": 6.662, "c": 12.976, "beta": 112.69}, "sites": [["Cs", "2e", 0, 0.0915, 0.25], ["Hf", "4g", 0.3244, 0.2477, 0.6314], ["Br", "2f", 0.5, 0.4505, 0.25], ["Br", "4g", 0.1058, 0.4015, 0.6535], ["Br", "4g", 0.2039, 0.0823, 0.0536], ["Br", "4g", 0.2961, 0.4075, 0.4506], ["Br", "4g", 0.4112, 0.0909, 0.8439]], "relaxed_in": "r²SCAN+rVV10", "starting_structure": "a calculated one from the Materials Project"}, "ground_state": {"method": "r²SCAN+rVV10", "program": "dft", "energy_above_hull_meV_per_atom": 0, "magnetic_order": "none"}, "notes_on_the_results": {"notes": ["The second strongest line, at 230 cm⁻¹, is 84% as strong as the strongest, so a small error could make them change places.", "The Born charges, as means over directions and each element's atoms, are 1.44 for Cs, 4.05 for Hf and −1.06 for Br. A line's dipole needn't follow from the mean Born charges, since their principal values run from −2.21 to −0.37 for Br."]}, "run_times": {"this_property": ["r²SCAN+rVV10 finite-difference Γ-point phonons with their ground state (24 atoms, 12 k-points): 2.8 min on 16 vCPUs (AMD EPYC).", "r²SCAN DFPT permittivity and Born charges with their ground state (24 atoms, 12 k-points, further k-points of its own for the field's response): 41 s on 16 vCPUs (AMD EPYC).", "Together these used 55 vCPU-minutes."]}}